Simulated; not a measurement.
{"formula": "Cs2MoO2S2", "space_group": "C2/c", "property": "band gap", "method": {"name": "HSE06, without phonons or spin–orbit coupling, but for the values that name the coupling", "program": "dft", "known_error": "In our tests on 25 oxides of early transition metals to which it gave 2 to 4 eV, HSE06 missed the measured gap, mostly an edge of absorption, by 0.4 eV on average, and was usually too wide."}, "notes": ["HSE06's band edges were sought on its k-mesh, at points where the ground state's bands lie at or near their edges, and where its own levels pointed to a narrower gap. So a place that symmetry doesn't fix is usually taken from those bands, and is only rough.", "Coordinates of k are in the reciprocal axes of the conventional cell."], "structure": {"cell": {"a": 11.605, "b": 7.685, "c": 9.777, "beta": 117.91}, "sites": [["Cs", "8f", 0.1976, 0.0598, 0.3364], ["Mo", "4e", 0, 0.5808, 0.25], ["O", "8f", 0.1403, 0.4529, 0.3177], ["S", "8f", 0.0132, 0.2506, 0.9416]], "relaxed_in": "r²SCAN+rVV10", "starting_structure": "a calculated one from the Materials Project"}, "values": {"band_gap_eV": 3.07, "gap_type": "indirect", "valence_top_at": "Γ", "conduction_bottom_at": "zone-boundary point k = (0.5, 0.5, 0)", "least_direct_gap_eV": 3.26, "least_direct_gap_at": "near k = (0, 0.75, 0)", "band_gap_with_spin_orbit_eV": 3.07}, "ground_state": {"method": "r²SCAN+rVV10", "program": "dft", "energy_above_hull_meV_per_atom": 0, "band_gap_eV": 2.45, "magnetic_order": "none"}, "notes_on_the_results": {"notes": ["Spin–orbit coupling doesn't change the gap in r²SCAN on this structure, and so is taken not to change HSE06's."]}, "run_times": {"this_property": ["HSE06 single point with band energies (14 atoms, 30 k-points, bands at 6 k-points): 23 s on 16 vCPUs (AMD EPYC).", "r²SCAN single point (14 atoms, 30 k-points): 8 s on 4 vCPUs (AMD EPYC).", "r²SCAN single point (14 atoms, 120 k-points): 8 s on 16 vCPUs (AMD EPYC).", "r²SCAN single point with band energies, 2 runs (14 atoms, 30 k-points): 7 s (bands at 36 k-points) and 13 s (bands at 73 k-points) on 16 vCPUs (AMD EPYC).", "r²SCAN single point with band energies (14 atoms, 30 k-points, bands at 30 k-points): 18 s on 4 vCPUs (AMD EPYC).", "r²SCAN+SOC single point with band energies (14 atoms, 30 k-points, with a search for the band edges over many further k-points): 20 s on 16 vCPUs (AMD EPYC).", "Together these used 21 vCPU-minutes.", "Of these, the runs added for a study of the band edges with spin–orbit coupling (methods run: r²SCAN, r²SCAN+SOC) used 15 vCPU-minutes.", "A calculation may also rest on runs that weren't added for it."]}}